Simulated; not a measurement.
{"formula": "GdMnGe2O7", "space_group": "Cmme", "property": "electronic permittivity and Born charges", "method": {"name": "HSE06 perturbation theory, with the ions held, on the structure from r²SCAN+U (U = 1.7 eV on Mn), in its magnetic order and averaged over that order's domains", "program": "dft", "known_error": "In our tests of HSE06 on 15 magnetic insulators, beside four in which it gave no value or didn't finish, the electronic permittivity was typically 6% from the measured one, and no crystal's mean error was much over 10%, except in two compounds of Eu, whose values were 20 and 51% too high."}, "notes": ["The indices and the reflectance, at normal incidence, hold well below the gap and above the vibrations, and the polarisability is by Clausius and Mossotti's relation. A single permittivity is a mean over directions, and the single index and the reflectance follow from the mean electronic permittivity. The principal indices are listed lowest first, and the birefringence is their spread.", "Tensors have x along a and y in the plane of a and b, and a Born tensor is that of the atom at its site's listed position, with a row for each direction of the field. An element's sites are numbered in the structure's order.", "The structure's stability wasn't tested in HSE06.", "The remaining notes are on the crystal's structure and ground state.", "In our tests on oxides, the gap in r²SCAN with a U missed measured ones by 0.5 eV on average, and was about as often too wide as too narrow.", "r²SCAN+U can choose the wrong magnetic order, or give one to a crystal that really has none."], "caution": "The crystal's structure or ground state is in some doubt; see the notes after the results.", "structure": {"cell": {"a": 7.867, "b": 13.531, "c": 4.751}, "sites": [["Gd", "4a", 0.25, 0, 0], ["Mn", "4e", 0.25, 0.25, 0], ["Ge", "8m", 0, 0.137, 0.4802], ["O", "4g", 0, 0.25, 0.685], ["O", "8m", 0, 0.0468, 0.7391], ["O", "16o", 0.1726, 0.1459, 0.2421]], "relaxed_in": "r²SCAN+U (U = 1.7 eV on Mn)", "starting_structure": "a calculated one from the Materials Project"}, "values": {"electronic_permittivity": 3.95, "refractive_index": 1.99, "principal_refractive_indices": [1.925, 2.0, 2.034], "birefringence": 0.11, "reflectance_below_the_gap": 0.109, "electronic_polarisability_Å3_per_formula_unit": 15.0, "electronic_permittivity_tensor": [[3.7, 0, 0], [0, 4.14, 0], [0, 0, 4.0]], "born_charges_e": [{"site": "Gd", "mean": 4.01, "tensor": [[4.02, 0, 0], [0, 4.69, 0], [0, 0, 3.32]]}, {"site": "Mn", "mean": 3.31, "tensor": [[2.65, 0, -0.79], [0, 3.63, 0], [-0.19, 0, 3.63]]}, {"site": "Ge", "mean": 3.78, "tensor": [[3.72, 0, 0], [0, 3.64, -0.12], [0, -0.14, 3.99]]}, {"site": "O1", "mean": -2.06, "tensor": [[-1.72, 0, 0], [0, -2.41, 0], [0, 0, -2.05]]}, {"site": "O2", "mean": -2.13, "tensor": [[-2.1, 0, 0], [0, -2.19, 0.53], [0, 0.59, -2.1]]}, {"site": "O3", "mean": -2.14, "tensor": [[-2.05, -0.32, 0.84], [-0.25, -2.21, 0.31], [0.58, 0.44, -2.17]]}]}, "ground_state": {"method": "r²SCAN+U", "program": "dft", "energy_above_hull_meV_per_atom": 0, "magnetic_order": "antiferromagnetic", "kind_of_order_is_decided_in_this_method": false}, "notes_on_the_results": {"notes": ["The remaining notes are on the crystal's structure and ground state.", "The magnetic order is undecided, since the lowest states are too close to rank with confidence."]}, "run_times": {"this_property": ["HSE06 single point (22 atoms, 24 k-points, spin-polarised): 4.0 min on 16 vCPUs (AMD EPYC).", "HSE06 DFPT permittivity and Born charges with their ground state (22 atoms, 24 k-points, further k-points of its own for the field's response, spin-polarised): 6.5 min on 32 vCPUs (AMD EPYC).", "Together these used 4.6 vCPU-hours."]}}